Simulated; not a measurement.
{"formula": "Sr4Ir", "space_group": "I4_1/amd", "property": "relaxed structure and formation energy", "method": {"name": "r²SCAN", "program": "our DFT code", "known_error": "On alloys and other crystals with few anions or none in our tests, it missed measured formation enthalpies by 0.05 eV per atom and volumes by 1.5% on average. Its competing phases and elements may have used any of our builds. Put on one zero, their energies agreed within 0.13 meV per atom in nine of ten, but about one magnetic run in fifty ended in another state."}, "notes": ["A learned potential took the relaxation's first steps, and DFT finished it. No distortion of lower symmetry was looked for, except any that an order of spins or orbitals brings, so the crystal may be unstable against one.", "The values with spin–orbit coupling rest on a further run, with no atom moved. All the others leave it out. In our tests on six compounds, our DFT code and VASP differed by 0.01 eV per atom on average in the coupling's effect on the formation energy.", "The hull is built from a list of measured and predicted phases of these elements, in the same method. Most of those were relaxed by a learned potential and then loosely by DFT, which in a few left the potential's cell as it was.", "In our tests the cohesive energies of 22 transition metals missed by 0.4 eV per atom on average, and a compound carries its elements' errors in proportion.", "The states at the Fermi level are averaged over about 0.1 eV.", "The formation energy is relative to fcc Sr (ferromagnetic in r²SCAN, unlike the real metal; the moments lower that metal by about 8 meV per Sr atom) and fcc Ir."], "structure": {"origin_choice": 2, "cell": {"a": 9.602, "c": 8.946}, "sites": [["Sr", "16h", 0, 0.0511, 0.1898], ["Ir", "4a", 0, 0.75, 0.125]], "relaxed_in": "r²SCAN", "before_relaxation": {"source": "a guess, made by putting other elements into another crystal's structure, and relaxing or resizing it with learned potentials", "space_group": "I4_1/amd", "origin_choice": 2, "cell": {"a": 9.546, "c": 8.959}, "sites": [["Sr", "16h", 0, 0.0484, 0.192], ["Ir", "4a", 0, 0.75, 0.125]]}}, "values": {"formation_energy_eV_per_atom": -0.175, "energy_above_hull_meV_per_atom": 15, "cohesive_energy_eV_per_atom": 3.04, "band_gap_eV": 0.0, "states_at_fermi_level_per_eV_per_atom": 0.61, "unenhanced_sommerfeld_coefficient_mJ_per_K2_per_mol_of_atoms": 1.43, "density_g_per_cm3": 4.37, "volume_Å3_per_atom": 41.24, "magnetic_order": "none", "formation_energy_with_spin_orbit_eV_per_atom": -0.152, "band_gap_with_spin_orbit_eV": 0.0, "states_at_fermi_level_with_spin_orbit_per_eV_per_atom": 0.63, "dimensions_of_bonding": 3, "is_polar": false, "nearest_neighbours_Å": {"Sr–Ir": 2.95}, "neighbours": {"Sr": "2 Ir at 2.95 and 3.40 Å and 2 Sr at 3.54 and 3.82 Å", "Ir": "8 Sr (4 at 2.95 and 4 at 3.40 Å)"}, "lowest_mixture_of_other_formulas": [{"formula": "Sr6Ir", "space_group": "Pnma", "share_of_atoms": 0.84, "formation_energy_eV_per_atom": -0.158, "structure_is_from": "Alexandria"}, {"formula": "SrIr", "space_group": "P6_3/mmc", "share_of_atoms": 0.16, "formation_energy_eV_per_atom": -0.361, "structure_is_by_analogy": true}], "energy_above_that_mixture_meV_per_atom": 15}, "notes_on_the_results": {"notes": ["Learned potentials relaxed some other structures of this formula and put them higher, and DFT didn't calculate them. The nearest is in space group Fd-3m, and is estimated to lie about 350 meV per atom higher.", "The relaxed crystal is itself among the listed phases, one built by analogy with a form of Eu₄Ir.", "No moments survive from a start with parallel spins."]}, "run_times": {"relaxation_and_ground_state": ["The learned potential PET-MAD, first guess at the structure, which DFT may not use (10 atoms): 11 s on 4 vCPUs (AMD EPYC).", "Our DFT code, r²SCAN single point, 3 runs (10 atoms): from 8 s (5×5×5 k-mesh, light settings) to 20 s (3×3×3 k-mesh, spin-polarised) on 4 vCPUs (AMD EPYC), summing to 47 s.", "Our DFT code, r²SCAN relaxation, 2 runs (10 atoms): 9 s (5×5×5 k-mesh, 5 steps) and 10 s (6×6×6 k-mesh, 2 steps) on 16 vCPUs (AMD EPYC).", "Our DFT code, r²SCAN single point with band energies (10 atoms, 5×5×5 k-mesh, bands at 59 k-points): 10 s on 16 vCPUs (AMD EPYC).", "Our DFT code, r²SCAN single point with density of states (10 atoms, 45 k-points, 360-point k-mesh for the density of states): 12 s on 4 vCPUs (AMD EPYC).", "Our DFT code, r²SCAN+SOC single point with density of states (10 atoms, 45 k-points, 360-point k-mesh for the density of states): 15 s on 16 vCPUs (AMD EPYC).", "Together these used 16 vCPU-minutes."]}}